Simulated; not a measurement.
{"formula": "ZnIn2SnSb4", "space_group": "I-42m", "property": "Seebeck coefficient against doping and temperature", "of": {"carriers": "electrons"}, "method": {"name": "Boltzmann equation at a constant relaxation time, on HSE06's bands with spin–orbit coupling, as our own script fitted them to its levels and r²SCAN's", "program": "The DFT code and BoltzTraP2 26.3.1", "known_error": "In our tests on five undoped semimetals at 300 K, it had the wrong sign in two, and missed the measured coefficients by 8 to 79 μV/K, while it gave another, Fe₂VAl, a false gap of about 1 eV. In later tests with the DFT code on ScAs and WSi₂, whose bands overlap by over 1 eV, it had the right signs, and missed their small coefficients by up to 7 μV/K. In our tests on 16 doped crystals with gaps under 1 eV in r²SCAN, it missed 66 measured coefficients by 20 μV/K in the median, and nine in ten by under 70."}, "notes": ["BoltzTraP2 interpolated the bands from 149 k-points that symmetry leaves distinct, and misses further points near the edges by about 2 meV.", "The undoped values hang on the gap, and the coefficient above all on the assumption that electrons and holes have the same relaxation time. At 300 K they hold only for a perfect crystal, since a real one's defects can outnumber so few carriers.", "Each mass is that of one parabolic band with as many electrons and the same conductivity or Seebeck coefficient. Those are of the electrons alone, and count the undoped crystal's own among them.", "The values without an axis are for grains of all orientations side by side.", "While one sign of carrier conducts, the coefficient depends on how the relaxation time changes with energy, and not on its length. The second set of values has scattering in proportion to the density of states, which in doped crystals missed measurements by more, nearly always falling short, and sometimes had the wrong sign.", "Doping only moves the Fermi level in the static crystal's bands, which is crude at 10²¹ per cm³. Phonon drag and polarons are left out, and whether the crystal can be so doped or so heated isn't calculated.", "The remaining notes are on the crystal's structure and ground state.", "With spin–orbit coupling a gap in r²SCAN+rVV10 is usually too narrow, so it needn't be nearer the real one than the gap without."], "caution": "Some of these results are doubtful; see the notes after them.", "values": {"net_doping_per_cm3": [1e+18, 1e+19, 1e+20, 1e+21], "seebeck_coefficient_microvolt_per_K": {"300 K": [-86, -84, -50, null], "600 K": [-196, -156, -100, null], "900 K": [-171, -222, -146, null]}, "seebeck_coefficient_with_scattering_by_density_of_states_microvolt_per_K": {"300 K": [-19, 72, -6, null], "600 K": [-77, 36, 12, null], "900 K": [-99, -15, 37, null]}, "seebeck_coefficient_by_axis_microvolt_per_K": {"a": {"300 K": [-86, -86, -51, null], "600 K": [-199, -160, -102, null], "900 K": [-181, -228, -150, null]}, "c": {"300 K": [-85, -80, -47, null], "600 K": [-190, -148, -93, null], "900 K": [-149, -208, -135, null]}}, "conductivity_over_relaxation_time_1e18_per_ohm_m_s": {"300 K": [0.69, 3.0, 15, null], "600 K": [0.52, 2.6, 15, null], "900 K": [0.82, 2.2, 14, null]}, "conductivity_over_relaxation_time_by_axis_1e18_per_ohm_m_s": {"a": {"300 K": [0.71, 3.1, 17, null], "600 K": [0.53, 2.7, 16, null], "900 K": [0.85, 2.4, 15, null]}, "c": {"300 K": [0.65, 2.8, 13, null], "600 K": [0.48, 2.3, 12, null], "900 K": [0.75, 1.9, 11, null]}}, "undoped_seebeck_coefficient_microvolt_per_K": {"300 K": -294, "600 K": -162, "900 K": -130}, "undoped_seebeck_coefficient_with_scattering_by_density_of_states_microvolt_per_K": {"300 K": -331, "600 K": -157, "900 K": -114}, "undoped_seebeck_coefficient_by_axis_microvolt_per_K": {"a": {"300 K": -295, "600 K": -166, "900 K": -141}, "c": {"300 K": -292, "600 K": -151, "900 K": -106}}, "undoped_conductivity_over_relaxation_time_1e18_per_ohm_m_s": {"300 K": 0.012, "600 K": 0.21, "900 K": 0.72}, "undoped_conductivity_over_relaxation_time_by_axis_1e18_per_ohm_m_s": {"a": {"300 K": 0.012, "600 K": 0.22, "900 K": 0.75}, "c": {"300 K": 0.011, "600 K": 0.2, "900 K": 0.67}}, "undoped_carriers_of_each_sign_per_cm3": {"300 K": 1.1e+16, "600 K": 3.3e+17, "900 K": 2e+18}, "fermi_level_above_the_conduction_band_bottom_eV": {"300 K": [0.12, 0.27, 0.45, null], "600 K": [0.07, 0.22, 0.43, null], "900 K": [0.03, 0.15, 0.39, null]}, "conductivity_mass_in_electron_masses": {"300 K": [0.041, 0.094, 0.18, null], "600 K": [0.06, 0.11, 0.19, null], "900 K": [0.11, 0.13, 0.21, null]}, "seebeck_mass_in_electron_masses": {"300 K": [0.03, 0.14, 0.36, null], "600 K": [0.054, 0.15, 0.39, null], "900 K": [0.13, 0.2, 0.42, null]}, "highest_power_factor_over_relaxation_time_1e10_W_per_m_K2_s": {"300 K": 4.2, "600 K": 17, "900 K": 35}, "doping_at_that_power_factor_per_cm3": {"300 K": 2e+20, "600 K": 2e+20, "900 K": 2e+20}, "seebeck_coefficient_at_that_power_factor_microvolt_per_K": {"300 K": -45, "600 K": -86, "900 K": -118}, "with_a_coefficient_of_at_least_100_microvolt_per_K": {"highest_power_factor_over_relaxation_time_1e10_W_per_m_K2_s": {"300 K": 0.51, "600 K": 14}, "doping_at_that_power_factor_per_cm3": {"300 K": 4e+17, "600 K": 1e+20}, "seebeck_coefficient_at_that_power_factor_microvolt_per_K": {"300 K": -130, "600 K": -101}}, "gap_of_these_bands_eV": 0.22}, "structure": {"cell": {"a": 6.397, "c": 12.844}, "sites": [["Zn", "2a", 0, 0, 0], ["In", "4d", 0, 0.5, 0.25], ["Sn", "2b", 0, 0, 0.5], ["Sb", "8i", 0.2374, 0.2374, 0.12]], "relaxed_in": "r²SCAN+rVV10", "starting_structure": "a calculated one, made by putting other elements into a structure from the Materials Project or the Crystallography Open Database and relaxing it with the learned potential PET-OMat"}, "ground_state": {"method": "r²SCAN+rVV10", "program": "dft", "energy_above_hull_meV_per_atom": 5, "magnetic_order": "none"}, "notes_on_the_results": {"notes": ["The bands are r²SCAN's, corrected by a fit to HSE06's own levels at 47 k-points. Near the edges the fit misses a point that is left out of it by about 19 meV, on average.", "The bands have a gap of 0.22 eV, against a gap of 0.01 eV in r²SCAN with spin–orbit coupling.", "Within 0.3 eV of their bottom, the conduction bands have minima at Γ (one valley) and at the zone-boundary point k = (0.5, 0.5, 0) (2 valleys, 0.25 eV higher). Here k is in the reciprocal axes of the conventional cell. Valleys with a barrier of under 15 meV between them count as one.", "The undoped crystal's own electrons and holes change the coefficient by 10 μV/K or more up to 10¹⁸ per cm³ at 600 K and up to 10¹⁹ at 900 K, and the second set's often at heavier doping and lower temperature too. Those values hang on the gap, and on giving electrons and holes the same relaxation time.", "A null Seebeck coefficient at one doping is where the Fermi level would lie over 0.5 eV beyond the gap, which wasn't calculated.", "The highest power factor is sought among the dopings of 10¹⁷ to 10²¹ per cm³ that give the coefficient the carriers' own sign, and leave the Fermi level within 0.5 eV of the gap. At 300, 600 and 900 K it is still rising at one of those limits. At 300 and 600 K its coefficient is under 100 μV/K in size, so the carriers' own conduction of heat would leave a poor thermoelectric.", "The remaining notes are on the crystal's structure and ground state.", "In r²SCAN+rVV10, a gap as narrow as this crystal's is often half the real one, or less."]}, "run_times": {"this_property": ["r²SCAN single point, 2 runs (8 atoms): 12 s (147 k-points) and 13 s (32 k-points) on 4 vCPUs (Intel Xeon).", "r²SCAN single point with band energies (8 atoms, 5×5×5 k-mesh, bands at 61 k-points): 10 s on 16 vCPUs (Intel Xeon).", "r²SCAN single point with band energies, 2 runs (8 atoms, 5×5×5 k-mesh, bands at 3 k-points): 6 to 8 s each on 4 vCPUs (AMD EPYC 9R45).", "r²SCAN+SOC single point with band energies, 4 runs (8 atoms, 75 k-points): from 17 s (bands at 20 k-points) to 40 s (bands at 87 k-points) on 16 vCPUs (AMD EPYC), summing to 2.0 min.", "r²SCAN+SOC single point with band energies (8 atoms, 75 k-points, bands at 5 k-points): 37 s on 4 vCPUs (AMD EPYC).", "Gaussian-process model of a hybrid's correction to the bands, 4 runs: 1 to 2 s each on 4 vCPUs, summing to 7 s.", "HSE06+SOC single point with band energies, 3 runs (8 atoms, 16 k-points, light settings): from 3.4 min (bands at 12 k-points) to 5.0 min (bands at 18 k-points) on 16 vCPUs (AMD EPYC), summing to 12 min.", "BoltzTraP2, band interpolation and Boltzmann transport (8 atoms, 10 bands, 149 irreducible k-points): 9 s on 4 vCPUs (Intel Xeon).", "BoltzTraP2, band interpolation and search for valleys (8 atoms, 10 bands, 149 irreducible k-points): 10 s on 4 vCPUs (Intel Xeon).", "Together these used 4.0 vCPU-hours."]}}